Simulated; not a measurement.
{"formula": "CdZnSeS", "space_group": "R3m", "property": "lattice thermal conductivity", "of": {"temperature_K": 300}, "method": {"name": "the phonons' Boltzmann equation with three-phonon, four-phonon and isotope scattering, and wave-like tunnelling between branches, on forces from r²SCAN", "program": "The DFT code, phono3py 4.13 and FourPhonon 1.3, with our own scripts for the force constants", "known_error": "In our test of r²SCAN near 300 K on 44 crystals that are bonded in three dimensions, it lay typically 13% above single crystals' measured values and 50% above polycrystals', and one in ten was off by a factor of 2."}, "notes": ["Cd and Zn are ordered here on sites with like surroundings, over which a real sample may mix them at random. The conductivity is the ordered model's. Scattering by disorder is left out, so the disordered alloy's may be several times lower, above all where it mixes unlike masses.", "The conductivity is a mean over directions, for the perfect lattice as it is at 0 K, whether or not that survives to this temperature.", "The force constants were fitted to the forces in 150 randomly displaced supercells, with Born charges found by perturbation theory with r²SCAN.", "The strongest bonds set the cubic forces' share, which says little of a loosely held atom.", "The carriers' medians are weighted by the heat that each mode carries, and that of the free path needn't be the product of the other two. These medians follow whichever modes still carry the heat, so more scattering can raise them.", "Branches are counted from the lowest at each wavevector.", "The phonons' mesh has 3,969 wavevectors, and a listed mode's share of the heat is that of all its equivalent wavevectors together. The modes nearest Γ also stand for the longer waves that the mesh misses, so their shares, and those of the lowest frequencies, depend on the mesh. The four-phonon rates are sampled at random, so the lifetime and share of a mode that is scattered mostly that way can be far off.", "Tunnelling between branches is in the conductivity, and is left out of the shares of the heat and of the medians.", "The grains' walls are taken to scatter every phonon. The values by axis within one grain have the bulk crystal's tunnelling.", "Wavevectors q are in the reciprocal axes of the conventional cell.", "The remaining notes are on the crystal's structure and ground state.", "The gap in r²SCAN is typically 20 to 30% too narrow, by our tests."], "values": {"conductivity_W_per_m_K": 5.7, "conductivity_by_axis_W_per_m_K": {"a": 5.6, "b": 5.6, "c": 6.0}, "isotopically_pure_conductivity_W_per_m_K": 5.8, "conductivity_in_100_nm_grains_W_per_m_K": 2.9, "conductivity_by_axis_within_one_100_nm_grain_W_per_m_K": {"a": 3.0, "b": 3.0, "c": 2.5}, "frequency_below_which_heat_is_carried_in_100_nm_grains_cm-1": {"50%": 45, "90%": 104}, "percent_of_heat_by_the_lowest_three_branches_in_100_nm_grains": 69, "lattice_thermal_diffusivity_mm2_per_s": 3.5, "isochoric_heat_capacity_MJ_per_m3_K": 1.63, "heat_carriers": {"median_free_path_nm": 130, "median_speed_km_per_s": 2.1, "median_lifetime_ps": 61, "percent_of_heat_capacity_that_carries_half_the_heat": 0.61}, "frequency_below_which_heat_is_carried_cm-1": {"50%": 31, "90%": 83}, "percent_of_heat_by_frequency_cm-1": {"0 to 20": 27, "20 to 40": 40, "40 to 60": 15, "60 to 80": 7, "80 to 100": 5, "100 to 120": 3, "over 120": 3}, "percent_of_heat_by_branch": {"1": 27, "2": 33, "3": 22, "4": 4, "5": 12, "6": 1, "7 to 12": 1}, "modes_that_carry_the_most_heat": [{"branch": 1, "at": "q = (1/21, 0, 0)", "equivalent_wavevectors": 6, "frequency_cm-1": 9, "speed_km_per_s": 2.3, "lifetime_ps": 480, "percent_of_heat": 4.8}, {"branch": 3, "at": "q = (1/21, 0, 0)", "equivalent_wavevectors": 6, "frequency_cm-1": 19, "speed_km_per_s": 4.2, "lifetime_ps": 140, "percent_of_heat": 4.7}, {"branch": 3, "at": "q = (1/21, 0, 1/3)", "equivalent_wavevectors": 6, "frequency_cm-1": 30, "speed_km_per_s": 4.3, "lifetime_ps": 94, "percent_of_heat": 3.4}, {"branch": 3, "at": "q = (0, 1/21, 1/3)", "equivalent_wavevectors": 6, "frequency_cm-1": 31, "speed_km_per_s": 4.1, "lifetime_ps": 88, "percent_of_heat": 2.9}, {"branch": 2, "at": "q = (1/21, 0, 0)", "equivalent_wavevectors": 6, "frequency_cm-1": 10, "speed_km_per_s": 2.1, "lifetime_ps": 320, "percent_of_heat": 2.7}, {"branch": 2, "at": "q = (1/21, 0, 1/3)", "equivalent_wavevectors": 6, "frequency_cm-1": 16, "speed_km_per_s": 2.1, "lifetime_ps": 280, "percent_of_heat": 2.4}, {"branch": 2, "at": "q = (1/21, 1/21, 1/3)", "equivalent_wavevectors": 12, "frequency_cm-1": 21, "speed_km_per_s": 2.4, "lifetime_ps": 140, "percent_of_heat": 2.3}, {"branch": 3, "at": "q = (0, 0, 1/3)", "equivalent_wavevectors": 2, "frequency_cm-1": 27, "speed_km_per_s": 4.9, "lifetime_ps": 110, "percent_of_heat": 2.3}], "heat_capacity_weighted_anharmonic_linewidth_percent_of_frequency": 3.2, "cubic_forces_at_classical_thermal_displacements_percent_of_harmonic": 22, "four_phonon_percent_of_heat_carrying_phonons_scattering": 21, "tunnelling_percent_of_conductivity": 2}, "structure": {"cell": {"a": 4.045, "c": 20.293}, "sites": [["Cd", "3a", 0, 0, 0], ["Zn", "3a", 0, 0, 0.4908], ["Se", "3a", 0, 0, 0.6111], ["S", "3a", 0, 0, 0.1246]], "relaxed_in": "r²SCAN", "starting_structure": "a calculated one from the Alexandria database"}, "ground_state": {"method": "r²SCAN", "program": "dft", "energy_above_hull_meV_per_atom": 86, "magnetic_order": "none"}, "notes_on_the_results": {"notes": ["The conductivity would be 29% higher without four-phonon scattering, and 2% lower in the relaxation-time approximation.", "Our own correction for the longest sound waves, which phono3py's mesh samples poorly, gives 12% of the conductivity.", "Tunnelling isn't calculated again for the mean values without four-phonon scattering, with one isotope of each element and in grains, but is held at 0.10 W/(m K).", "By the fitted force constants, the lowest optical mode at Γ is 46 cm⁻¹, moving the atoms mostly perpendicular to c, with 49% of its kinetic energy on Zn, 24% on Cd and 17% on S; and the lowest mode of the waves that double the cell, at q = (0, 1/2, 1), is 30 cm⁻¹, moving the atoms mostly perpendicular to c, with 66% of its kinetic energy on Cd and 33% on Se. Under 40 cm⁻¹ the fit can be off by tens of cm⁻¹, and can hide a weak instability.", "A separate calculation of its harmonic spectrum, by frozen waves, found no imaginary mode at its own wavevectors."]}, "run_times": {"this_property": ["Drawing of randomly displaced supercells: 1 s on 4 vCPUs (AMD EPYC).", "r²SCAN single point, 20 runs: from 9 s to 45 s (both of those: 32 atoms, 12 k-points) on 16 vCPUs, summing to 6.0 min.", "r²SCAN single point, 134 runs: from 9 s (16 atoms, 2×2×2 k-mesh) to 40 s (24 atoms, 18 k-points) on 4 vCPUs (AMD EPYC), summing to 50 min.", "r²SCAN DFPT permittivity and Born charges with their ground state (4 atoms, 256 k-points, 864-point k-mesh for the density and further k-points of its own for the field's response): 59 s on 4 vCPUs (AMD EPYC).", "phono3py and FourPhonon, phonon Boltzmann transport with three-phonon scattering and randomly sampled four-phonon processes, after a fit of force constants to given forces (4 atoms, 3,969 three-phonon q-points): 3.8 min on 16 vCPUs (AMD EPYC).", "Together these used 6.0 vCPU-hours."]}}